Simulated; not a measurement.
{"formula": "TlSbSeS", "space_group": "P-1", "property": "Mössbauer parameters", "of": {"nucleus": "121Sb"}, "method": {"name": "r²SCAN+rVV10", "program": "our DFT code", "known_error": "In our tests its isomer shifts missed 16 measured ones by 0.5 mm/s on average, and its quadrupole couplings missed 83 measured ones of various elements, three of them Sb's, by 10% in the median."}, "notes": ["The parameters are for atoms at rest. Velocities are for the γ ray of 37.13 keV. The coupling is eQVzz, for the ground level's tabulated quadrupole moment Q of −543 mb (Stone, IAEA, INDC(NDS)-0833, 2021).", "The isomer shift is against InSb, from the density at the nucleus by a straight line that is fitted to the measured shifts of 16 sites. In our tests that line put InSb itself at +0.47 mm/s, and not at zero. How well it ranks similar crystals hasn't been tested.", "Spin–orbit coupling is left out, which can move the gradients at and beside Tl and Sb. In our tests it moved some heavy elements' by next to nothing, and Bi's in Bi₂Se₃ by over half.", "The remaining notes are on the crystal's structure and ground state.", "Without spin–orbit coupling, a narrow gap in r²SCAN+rVV10 of a compound of Sb, Te, Hg or Tl can be too wide as well as too narrow."], "values": {"sites": {"Sb": {"isomer_shift_mm_per_s": -4.12, "quadrupole_coupling_mm_per_s": 10.2, "Vzz_1e21_V_per_m2": -23.3, "asymmetry": 0.53, "Vzz_axis": "at 57° to its shortest bond (to S)"}}}, "structure": {"cell": {"a": 6.14, "b": 6.333, "c": 7.06, "alpha": 72.11, "beta": 59.8, "gamma": 81.96}, "sites": [["Tl", "2i", 0.1156, 0.3692, 0.2161], ["Sb", "2i", 0.3737, 0.0979, 0.7585], ["Se", "2i", 0.2147, 0.839, 0.2501], ["S", "2i", 0.4432, 0.733, 0.6814]], "relaxed_in": "r²SCAN+rVV10", "starting_structure": "a calculated one, made by putting other elements into a structure from the Materials Project or the Crystallography Open Database and relaxing it with the learned potential PET-OMat"}, "ground_state": {"method": "r²SCAN+rVV10", "program": "our DFT code", "energy_above_hull_meV_per_atom": 15, "magnetic_order": "none"}, "repeats": [{"of": "a Mössbauer calculation", "report": ["Mössbauer parameters of ¹²¹Sb, by VASP in r²SCAN+rVV10, for the crystal at rest and without moments. Every atom is held where it was in our DFT code's calculation of the quadrupole splitting.", "Sb: quadrupole coupling eQVzz +10.18 mm/s, from Vzz = −23.2 at 57° to its shortest bond (to S) and η = 0.52.", "Vzz is in 10²¹ V/m², and the coupling is for Q = −543 mb.", "Spin–orbit coupling is left out, which can move the gradients at and beside Tl and Sb.", "By ABINIT in r²SCAN, with every atom held where it was in our DFT code's calculation, the isomer shift of ¹²¹Sb is −4.13 mm/s at Sb. ABINIT freezes the core electrons, so it has a straight-line calibration of its own, which misses 16 measured sites by 0.62 mm/s on average.", "ABINIT's shift is for our DFT code's structure, and comes from a line of its own, fitted to nearly the same measured crystals. It leaves out the dispersion correction. The number of sites follows from the structure, which the repeat holds, so it isn't checked."]}], "notes_on_the_results": {"notes": ["By Löwdin's projections, Sb's valence shell holds 1.77 s and 2.51 p electrons, of which the p orbital along the axis of Vzz holds 0.99 electrons, and the two across it 0.76 each on average. These counts move charge from anions to cations, so they compare only between sites with like neighbours, and to about 0.03 electron. In our tests such counts followed large changes of a gradient, but not always those of about 10%. In a few test crystals an s electron was worth about −19 mm/s of shift, and a p electron +1."]}, "run_times": {"this_property": ["Our DFT code, r²SCAN+rVV10 single point with electric field gradients (8 atoms, 180 k-points): 16 s on 16 vCPUs (Intel Xeon).", "Our DFT code, r²SCAN+rVV10 single point (8 atoms, 180 k-points): 24 s on 16 vCPUs (Intel Xeon).", "Together these used 11 vCPU-minutes."]}}